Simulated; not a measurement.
{"material": "amorphous Al₀.₈Er₀.₂O₁.₀₉N₀.₂₇ on Si₃Ge", "family": "amorphous insulators on silicon, germanium and other cubic channels", "design": {"channel": "Si3Ge", "host": "Al", "guest": "Er", "share": 0.2, "nitrogen": 0.2}, "what": "one periodic stack of amorphous Al₀.₈Er₀.₂O₁.₀₉N₀.₂₇ and Si₃Ge(001), with two interfaces", "formula": "Al47Er12Ge24N19O76Si64", "method": "A stack is periodic, with two abrupt interfaces on Si₃Ge(001), and has no native oxide, interlayer, hydrogen or fixed charge. The insulator has just enough extra anions to take the electrons of the faces' cut bonds. The channel is an unstrained, ordered cell of eight atoms, and not a random alloy. The insulator was melted and quenched between the faces by the learned potential PET-MAD, with every mass set to 25 u, under restraints that keep the channel whole, its back bonds free of anions, the anions apart and the film unpolarised. Then r²SCAN relaxed it for up to about eight steps at one k-point, with the channel's inner planes held, and lined up the two sides by the potentials at their atoms. The insulator's edges are medians over 6 cells of the glass alone, which PET-MAD quenched and r²SCAN relaxed. They are from PBE0 with 1/ε∞ of exact exchange, in one snapshot of PET-MAD's zero-point and 300 K vibrations. The channel's edges are HSE06's at r²SCAN's lattice, with the valence edge raised as spin–orbit coupling raises r²SCAN's. The code is our DFT code, but for the channel's lattice and spin–orbit shift and the glass's ε∞, which are VASP's.", "check_against_measurements": {"summary": "This method failed its check, against internal photoemission from one group on 12 channels and photoemission from seven groups on silicon. Between channels, a change in the insulator's conduction edge over the channel's valence edge was 0.68 eV off (root mean square), where 0.5 was allowed and predicting no change gives 0.70. A change of insulator was 0.69 eV off for electrons, against 0.64, and 0.87 for holes, against 0.92. Without silica, both were about twice as far off as predicting no change. Against internal photoemission, the conduction edges of insulators other than silica lay 0.5 eV too low on silicon, on average, and 0.5 eV too high on germanium. Barriers for holes were 0.7 eV too high on average, and Al₂O₃'s and HfO₂'s on silicon 0.9 to 2.3 eV too high. Nine of the alloy channels weren't compared, SiGe among them. The channel's gap, which the barrier for electrons subtracts, is unchecked, as are the density, the permittivity and the bonds.", "properties": {}}, "known_limit": "Where our DFT code holds a lanthanide's 4f shell in the core, it uses pslibrary's PAW files with an added f projector. That projector was set by agreement with VASP, so a repeat in VASP isn't wholly independent.", "caveats": ["The potential feels no long-range field, and it sets where the ions near the interface end up, and so the interface's dipole. Melting eight pairs again in r²SCAN moved their mean barriers by up to 0.7 eV, and the standard errors leave that out.", "A stack has a gap if r²SCAN gives it over 0.3 eV at its one k-point. The others are averaged in, and the mean is unsound if they are the majority.", "The learned potential treated Er as Y. DFT has Er with its 4f shell in the core, so the edges leave out any 4f levels.", "By our own rule, a cell is partly crystallised if its cations' strongest Bragg peak is over half a perfect crystal's. Glassy ones have 0.15 to 0.4 of it, and some lie between.", "The hybrid's gaps of these glasses can miss those of real films by about 2 eV either way. Silica's is 9.9 eV against a measured 8.9 (Afanas'ev and Stesmans, 2000)."], "against_photoemission": "This very pair wasn't compared. In the check's Al₂O₃ on Si, the insulator's conduction edge over the channel's valence edge is 1.37 eV below the median of 4 series of measurements (whose values span 0.6 eV), and the barrier for holes is 1.87 eV above the median of 6 series of measurements (whose values span 1.0 eV). Nitrogen moves the valence edge, and this design may miss by another amount.", "this_stack": {"electron_barrier_ev": null, "hole_barrier_ev": null, "r2scan_gap_at_one_k_point_ev": 1.197}, "mean_of_all_stacks": {"electron_barrier_ev": null, "hole_barrier_ev": null, "percent_with_a_gap": 80.0}, "partly_crystallised": false, "strongest_bragg_peak_of_the_cations": 0.129, "mean_atom_of_the_channel_faces": {"bonds_to_insulator_anions": 2.0, "bonds_to_insulator_cations": 0.25, "bonds_along_the_face": 0.0, "share_with_under_four_bonds": 0.0}, "largest_force_left_ev_angstrom": 0.143, "quench_ps": 14.1, "structure_from_learned_potential": {"lattice_angstrom": [[10.99, 0.0, 0.0], [0.0, 10.99, 0.0], [0.0, 0.0, 31.647]], "sites_fractional": [["Si", 0.0196, 0.0122, 0.4308], ["Si", 0.2239, 0.2237, 0.4374], ["Si", 0.0234, 0.5256, 0.4305], ["Si", 0.227, 0.738, 0.4316], ["Si", 0.5268, 0.9956, 0.4297], ["Si", 0.7168, 0.205, 0.4384], ["Si", 0.5391, 0.5262, 0.4338], ["Si", 0.7411, 0.7414, 0.432], ["Ge", 0.1257, 0.3686, 0.3919], ["Si", 0.3749, 0.12, 0.395], ["Ge", 0.1261, 0.8766, 0.3869], ["Si", 0.3806, 0.627, 0.3946], ["Ge", 0.6266, 0.3641, 0.3942], ["Si", 0.8726, 0.1232, 0.393], ["Ge", 0.6324, 0.8679, 0.385], ["Si", 0.8826, 0.633, 0.3903], ["Si", 0.9944, 0.2493, 0.3483], ["Ge", 0.2567, 0.0036, 0.3464], ["Si", 0.0001, 0.7523, 0.3453], ["Ge", 0.2539, 0.5006, 0.3488], ["Si", 0.4959, 0.2471, 0.3494], ["Ge", 0.7559, 0.0041, 0.3455], ["Si", 0.4955, 0.7457, 0.3465], ["Ge", 0.7524, 0.4982, 0.3488], ["Si", 0.1236, 0.1264, 0.3039], ["Si", 0.3764, 0.3736, 0.3039], ["Si", 0.1236, 0.6264, 0.3039], ["Si", 0.3764, 0.8736, 0.3039], ["Si", 0.6236, 0.1264, 0.3039], ["Si", 0.8764, 0.3736, 0.3039], ["Si", 0.6236, 0.6264, 0.3039], ["Si", 0.8764, 0.8736, 0.3039], ["Si", 0.9986, 0.0014, 0.2614], ["Si", 0.2514, 0.2486, 0.2614], ["Si", 0.9986, 0.5014, 0.2614], ["Si", 0.2514, 0.7486, 0.2614], ["Si", 0.4986, 0.0014, 0.2614], ["Si", 0.7514, 0.2486, 0.2614], ["Si", 0.4986, 0.5014, 0.2614], ["Si", 0.7514, 0.7486, 0.2614], ["Ge", 0.1236, 0.3736, 0.218], ["Si", 0.3764, 0.1264, 0.218], ["Ge", 0.1236, 0.8736, 0.218], ["Si", 0.3764, 0.6264, 0.218], ["Ge", 0.6236, 0.3736, 0.218], ["Si", 0.8764, 0.1264, 0.218], ["Ge", 0.6236, 0.8736, 0.218], ["Si", 0.8764, 0.6264, 0.218], ["Si", 0.9986, 0.2486, 0.1736], ["Ge", 0.2514, 0.0014, 0.1736], ["Si", 0.9986, 0.7486, 0.1736], ["Ge", 0.2514, 0.5014, 0.1736], ["Si", 0.4986, 0.2486, 0.1736], ["Ge", 0.7514, 0.0014, 0.1736], ["Si", 0.4986, 0.7486, 0.1736], ["Ge", 0.7514, 0.5014, 0.1736], ["Si", 0.1236, 0.1264, 0.1302], ["Si", 0.3764, 0.3736, 0.1302], ["Si", 0.1236, 0.6264, 0.1302], ["Si", 0.3764, 0.8736, 0.1302], ["Si", 0.6236, 0.1264, 0.1302], ["Si", 0.8764, 0.3736, 0.1302], ["Si", 0.6236, 0.6264, 0.1302], ["Si", 0.8764, 0.8736, 0.1302], ["Si", 0.998, 0.0047, 0.0858], ["Si", 0.2526, 0.2487, 0.0869], ["Si", 0.9944, 0.5028, 0.0877], ["Si", 0.251, 0.7546, 0.0879], ["Si", 0.4959, 0.0023, 0.0854], ["Si", 0.7544, 0.2481, 0.0863], ["Si", 0.5049, 0.4986, 0.087], ["Si", 0.748, 0.7516, 0.085], ["Ge", 0.1124, 0.3647, 0.0463], ["Si", 0.384, 0.139, 0.0404], ["Ge", 0.1402, 0.8951, 0.0426], ["Si", 0.3795, 0.6286, 0.0477], ["Ge", 0.6378, 0.3798, 0.0419], ["Si", 0.8772, 0.1291, 0.0399], ["Ge", 0.6179, 0.8754, 0.0399], ["Si", 0.8766, 0.6282, 0.0417], ["Si", 0.9994, 0.2546, 0.994], ["Ge", 0.2351, 0.0547, 0.9889], ["Si", 0.029, 0.7433, 0.008], ["Ge", 0.2311, 0.5133, 0.0089], ["Si", 0.5265, 0.2493, 0.9975], ["Ge", 0.7216, 0.0298, 0.9939], ["Si", 0.4805, 0.7522, 0.999], ["Ge", 0.7881, 0.4759, 0.9903], ["O", 0.2994, 0.6137, 0.8082], ["O", 0.423, 0.6751, 0.6157], ["Al", 0.9305, 0.2031, 0.7382], ["O", 0.054, 0.0981, 0.7451], ["Al", 0.518, 0.9152, 0.8416], ["O", 0.9271, 0.52, 0.885], ["Er", 0.4049, 0.2165, 0.6402], ["Al", 0.6234, 0.5362, 0.5272], ["N", 0.7283, 0.5098, 0.9328], ["N", 0.0236, 0.5951, 0.7842], ["O", 0.4179, 0.0434, 0.8369], ["Al", 0.0627, 0.882, 0.853], ["O", 0.5854, 0.2839, 0.6625], ["O", 0.1308, 0.6259, 0.4466], ["N", 0.7597, 0.9898, 0.9353], ["O", 0.5898, 0.6931, 0.5313], ["O", 0.5184, 0.4964, 0.567], ["Al", 0.671, 0.7365, 0.8214], ["Er", 0.2574, 0.5449, 0.6194], ["O", 0.3085, 0.0374, 0.605], ["Al", 0.5378, 0.4211, 0.6945], ["O", 0.1169, 0.204, 0.8751], ["Al", 0.2822, 0.1195, 0.558], ["O", 0.5469, 0.2155, 0.7848], ["O", 0.8223, 0.2216, 0.7789], ["Al", 0.0701, 0.4381, 0.7702], ["N", 0.9117, 0.365, 0.9679], ["O", 0.2872, 0.2203, 0.6975], ["O", 0.9782, 0.7472, 0.5371], ["Al", 0.4169, 0.9483, 0.6997], ["Er", 0.9402, 0.1987, 0.8409], ["O", 0.5343, 0.2462, 0.5205], ["Al", 0.1911, 0.0987, 0.7128], ["N", 0.2503, 0.9504, 0.6891], ["Er", 0.7168, 0.3904, 0.62], ["O", 0.4497, 0.329, 0.9642], ["N", 0.2791, 0.7303, 0.8959], ["N", 0.2443, 0.2893, 0.4858], ["O", 0.9103, 0.1099, 0.6017], ["N", 0.4458, 0.7766, 0.6977], ["O", 0.0138, 0.0156, 0.8237], ["Al", 0.4306, 0.0949, 0.7821], ["O", 0.373, 0.048, 0.5174], ["Al", 0.6266, 0.527, 0.7643], ["Al", 0.5368, 0.0887, 0.511], ["O", 0.4046, 0.815, 0.5496], ["O", 0.5484, 0.6702, 0.9642], ["Al", 0.7887, 0.6285, 0.8932], ["Al", 0.8455, 0.3906, 0.9142], ["O", 0.8726, 0.9708, 0.5452], ["Al", 0.0071, 0.0206, 0.5716], ["O", 0.5024, 0.8964, 0.8983], ["O", 0.6823, 0.8947, 0.8462], ["Er", 0.0124, 0.7249, 0.6213], ["Al", 0.9047, 0.8962, 0.9311], ["O", 0.4726, 0.495, 0.7456], ["N", 0.7525, 0.4415, 0.5401], ["O", 0.5218, 0.4873, 0.4834], ["Al", 0.1694, 0.699, 0.7866], ["Al", 0.8803, 0.3899, 0.5065], ["O", 0.628, 0.6868, 0.8814], ["Al", 0.8979, 0.8538, 0.5082], ["Er", 0.8841, 0.6912, 0.7283], ["O", 0.0966, 0.1209, 0.6595], ["Er", 0.383, 0.3841, 0.5252], ["O", 0.1936, 0.7106, 0.6486], ["O", 0.3032, 0.5739, 0.5446], ["N", 0.506, 0.9939, 0.745], ["Al", 0.3439, 0.4811, 0.7792], ["Er", 0.5192, 0.3312, 0.8514], ["O", 0.1275, 0.096, 0.5439], ["O", 0.6467, 0.6291, 0.441], ["O", 0.7086, 0.2147, 0.5791], ["O", 0.2032, 0.4833, 0.8742], ["O", 0.6941, 0.8895, 0.7107], ["Al", 0.6812, 0.301, 0.7764], ["O", 0.1229, 0.6344, 0.9915], ["Er", 0.1075, 0.6099, 0.5233], ["Al", 0.1279, 0.0946, 0.9152], ["O", 0.2467, 0.4758, 0.9543], ["N", 0.2839, 0.0231, 0.9261], ["Al", 0.9567, 0.6091, 0.8364], ["Al", 0.6831, 0.2893, 0.5314], ["Al", 0.1828, 0.9929, 0.6379], ["Al", 0.4415, 0.6545, 0.5609], ["Al", 0.3585, 0.396, 0.9259], ["O", 0.9671, 0.9185, 0.4653], ["O", 0.5201, 0.7985, 0.8029], ["O", 0.1601, 0.8558, 0.8065], ["Al", 0.5293, 0.6774, 0.6576], ["O", 0.3374, 0.267, 0.889], ["O", 0.4887, 0.0393, 0.6593], ["N", 0.1068, 0.1246, 0.4512], ["N", 0.6147, 0.0978, 0.4566], ["O", 0.2197, 0.4436, 0.7458], ["O", 0.8141, 0.7764, 0.9121], ["O", 0.8899, 0.8064, 0.668], ["Al", 0.7449, 0.8601, 0.6593], ["O", 0.0833, 0.5666, 0.5874], ["O", 0.1758, 0.7243, 0.7336], ["N", 0.1014, 0.1562, 0.9684], ["O", 0.028, 0.9655, 0.9015], ["O", 0.6731, 0.3966, 0.7304], ["N", 0.6857, 0.682, 0.7608], ["O", 0.5544, 0.1615, 0.8901], ["N", 0.6199, 0.9807, 0.5465], ["Al", 0.7582, 0.0559, 0.5806], ["Al", 0.5705, 0.5789, 0.9202], ["O", 0.7126, 0.9962, 0.6312], ["Al", 0.6951, 0.1514, 0.9182], ["O", 0.9316, 0.5743, 0.6774], ["O", 0.7714, 0.2726, 0.4822], ["O", 0.0818, 0.9154, 0.6042], ["Al", 0.99, 0.4294, 0.6756], ["O", 0.2674, 0.0842, 0.7688], ["O", 0.6371, 0.7726, 0.6319], ["O", 0.7549, 0.8063, 0.4815], ["Al", 0.6715, 0.8579, 0.9023], ["Al", 0.5696, 0.8206, 0.7453], ["Er", 0.12, 0.6231, 0.9195], ["N", 0.7994, 0.2518, 0.8874], ["O", 0.9625, 0.501, 0.4777], ["O", 0.1436, 0.4215, 0.6614], ["Al", 0.9449, 0.1764, 0.6491], ["O", 0.9947, 0.8006, 0.9623], ["O", 0.8525, 0.1476, 0.6941], ["O", 0.4985, 0.8945, 0.4723], ["O", 0.3839, 0.4188, 0.6686], ["O", 0.6505, 0.4302, 0.8095], ["O", 0.0292, 0.7301, 0.8635], ["O", 0.9014, 0.3345, 0.6429], ["O", 0.076, 0.3371, 0.8127], ["N", 0.6317, 0.1599, 0.9737], ["Al", 0.3281, 0.5951, 0.8662], ["Al", 0.1325, 0.0097, 0.7865], ["O", 0.8058, 0.656, 0.8362], ["O", 0.9924, 0.3541, 0.7277], ["O", 0.2539, 0.8023, 0.4773], ["Al", 0.1021, 0.209, 0.5031], ["Al", 0.617, 0.8424, 0.5123], ["Er", 0.5077, 0.9103, 0.6042], ["Al", 0.2074, 0.3311, 0.8517], ["Al", 0.3598, 0.8889, 0.5044], ["Al", 0.3533, 0.8571, 0.9225], ["O", 0.6055, 0.5355, 0.6628], ["O", 0.3261, 0.2639, 0.5779], ["O", 0.9885, 0.2939, 0.5239], ["O", 0.384, 0.8421, 0.9768], ["Al", 0.2527, 0.3755, 0.6975], ["N", 0.4528, 0.4972, 0.8911], ["Er", 0.6527, 0.0871, 0.6985], ["Al", 0.2644, 0.7757, 0.6937], ["Al", 0.401, 0.1117, 0.8928], ["O", 0.3419, 0.3607, 0.8156]]}, "structure_after_r2scan": {"lattice_angstrom": [[10.99, 0.0, 0.0], [0.0, 10.99, 0.0], [0.0, 0.0, 31.647]], "sites_fractional": [["Si", 0.0217, 0.0172, 0.4353], ["Si", 0.223, 0.2295, 0.4397], ["Si", 0.0192, 0.532, 0.4301], ["Si", 0.2249, 0.7338, 0.4347], ["Si", 0.5278, 0.9975, 0.4317], ["Si", 0.7198, 0.2055, 0.4407], ["Si", 0.5379, 0.5272, 0.4354], ["Si", 0.7404, 0.7395, 0.4326], ["Ge", 0.1243, 0.3715, 0.3929], ["Si", 0.3725, 0.1191, 0.3974], ["Ge", 0.1253, 0.8773, 0.3903], ["Si", 0.3791, 0.6268, 0.396], ["Ge", 0.6265, 0.3646, 0.3962], ["Si", 0.8726, 0.1203, 0.3952], ["Ge", 0.6304, 0.8684, 0.3865], ["Si", 0.8833, 0.6382, 0.3891], ["Si", 0.9941, 0.2485, 0.3489], ["Ge", 0.2557, 0.0025, 0.3472], ["Si", 0.0029, 0.7567, 0.3451], ["Ge", 0.2532, 0.5015, 0.3488], ["Si", 0.496, 0.246, 0.3501], ["Ge", 0.7558, 0.0041, 0.346], ["Si", 0.4947, 0.745, 0.347], ["Ge", 0.7519, 0.4987, 0.3491], ["Si", 0.1236, 0.1264, 0.3039], ["Si", 0.3764, 0.3736, 0.3039], ["Si", 0.1236, 0.6264, 0.3039], ["Si", 0.3764, 0.8736, 0.3039], ["Si", 0.6236, 0.1264, 0.3039], ["Si", 0.8764, 0.3736, 0.3039], ["Si", 0.6236, 0.6264, 0.3039], ["Si", 0.8764, 0.8736, 0.3039], ["Si", 0.9986, 0.0014, 0.2614], ["Si", 0.2514, 0.2486, 0.2614], ["Si", 0.9986, 0.5014, 0.2614], ["Si", 0.2514, 0.7486, 0.2614], ["Si", 0.4986, 0.0014, 0.2614], ["Si", 0.7514, 0.2486, 0.2614], ["Si", 0.4986, 0.5014, 0.2614], ["Si", 0.7514, 0.7486, 0.2614], ["Ge", 0.1236, 0.3736, 0.218], ["Si", 0.3764, 0.1264, 0.218], ["Ge", 0.1236, 0.8736, 0.218], ["Si", 0.3764, 0.6264, 0.218], ["Ge", 0.6236, 0.3736, 0.218], ["Si", 0.8764, 0.1264, 0.218], ["Ge", 0.6236, 0.8736, 0.218], ["Si", 0.8764, 0.6264, 0.218], ["Si", 0.9986, 0.2486, 0.1736], ["Ge", 0.2514, 0.0014, 0.1736], ["Si", 0.9986, 0.7486, 0.1736], ["Ge", 0.2514, 0.5014, 0.1736], ["Si", 0.4986, 0.2486, 0.1736], ["Ge", 0.7514, 0.0014, 0.1736], ["Si", 0.4986, 0.7486, 0.1736], ["Ge", 0.7514, 0.5014, 0.1736], ["Si", 0.1236, 0.1264, 0.1302], ["Si", 0.3764, 0.3736, 0.1302], ["Si", 0.1236, 0.6264, 0.1302], ["Si", 0.3764, 0.8736, 0.1302], ["Si", 0.6236, 0.1264, 0.1302], ["Si", 0.8764, 0.3736, 0.1302], ["Si", 0.6236, 0.6264, 0.1302], ["Si", 0.8764, 0.8736, 0.1302], ["Si", 0.9985, 0.003, 0.0861], ["Si", 0.2528, 0.2476, 0.0876], ["Si", 0.9953, 0.5008, 0.0883], ["Si", 0.2513, 0.7539, 0.0881], ["Si", 0.4961, 0.9996, 0.0857], ["Si", 0.7533, 0.2475, 0.0868], ["Si", 0.5052, 0.4977, 0.0879], ["Si", 0.7478, 0.7501, 0.0854], ["Ge", 0.1117, 0.3614, 0.0471], ["Si", 0.3822, 0.1355, 0.0413], ["Ge", 0.1379, 0.8907, 0.0423], ["Si", 0.3781, 0.6241, 0.0483], ["Ge", 0.6343, 0.3776, 0.0425], ["Si", 0.8746, 0.1252, 0.0409], ["Ge", 0.6164, 0.8708, 0.0401], ["Si", 0.875, 0.6243, 0.0427], ["Si", 0.996, 0.2498, 0.9964], ["Ge", 0.2316, 0.051, 0.9911], ["Si", 0.0262, 0.7375, 0.0092], ["Ge", 0.2291, 0.5101, 0.0104], ["Si", 0.5236, 0.245, 0.9991], ["Ge", 0.719, 0.0265, 0.9956], ["Si", 0.4782, 0.7467, 0.0001], ["Ge", 0.7866, 0.4709, 0.9922], ["O", 0.2923, 0.6038, 0.8108], ["O", 0.4068, 0.6608, 0.6185], ["Al", 0.9245, 0.1879, 0.7408], ["O", 0.0501, 0.0842, 0.747], ["Al", 0.5117, 0.9042, 0.844], ["O", 0.9224, 0.5132, 0.8869], ["Er", 0.401, 0.2113, 0.6425], ["Al", 0.6197, 0.5398, 0.5288], ["N", 0.7238, 0.5009, 0.9348], ["N", 0.0187, 0.5877, 0.7856], ["O", 0.4127, 0.0322, 0.8387], ["Al", 0.0585, 0.8738, 0.8551], ["O", 0.5802, 0.2775, 0.6635], ["O", 0.1281, 0.6231, 0.4518], ["N", 0.7536, 0.9819, 0.937], ["O", 0.5863, 0.697, 0.5331], ["O", 0.5117, 0.5009, 0.5675], ["Al", 0.664, 0.7259, 0.8235], ["Er", 0.2423, 0.5391, 0.6226], ["O", 0.3065, 0.0407, 0.6063], ["Al", 0.53, 0.4132, 0.6964], ["O", 0.1092, 0.1978, 0.8778], ["Al", 0.2792, 0.1245, 0.5594], ["O", 0.5388, 0.2047, 0.7894], ["O", 0.8167, 0.2095, 0.7816], ["Al", 0.0624, 0.4288, 0.7722], ["N", 0.9089, 0.3609, 0.9702], ["O", 0.2802, 0.2115, 0.6985], ["O", 0.9841, 0.7262, 0.5376], ["Al", 0.4147, 0.9399, 0.7002], ["Er", 0.9365, 0.1917, 0.8428], ["O", 0.5347, 0.2451, 0.524], ["Al", 0.1869, 0.0879, 0.7142], ["N", 0.2483, 0.943, 0.6894], ["Er", 0.7148, 0.3835, 0.6249], ["O", 0.4462, 0.3257, 0.9663], ["N", 0.2718, 0.7197, 0.8995], ["N", 0.2484, 0.2949, 0.4883], ["O", 0.9072, 0.1038, 0.6022], ["N", 0.4411, 0.7688, 0.6988], ["O", 0.0125, 0.0095, 0.8262], ["Al", 0.429, 0.0814, 0.7833], ["O", 0.3716, 0.0469, 0.5208], ["Al", 0.6198, 0.5145, 0.7669], ["Al", 0.5354, 0.0884, 0.5128], ["O", 0.3957, 0.8115, 0.5536], ["O", 0.5469, 0.6687, 0.9642], ["Al", 0.7836, 0.6193, 0.8945], ["Al", 0.8427, 0.3823, 0.9161], ["O", 0.8736, 0.9514, 0.5491], ["Al", 0.0062, 0.0205, 0.5711], ["O", 0.4959, 0.8855, 0.9006], ["O", 0.675, 0.8839, 0.8489], ["Er", 0.0136, 0.7321, 0.6132], ["Al", 0.8978, 0.8865, 0.9323], ["O", 0.4651, 0.4852, 0.7481], ["N", 0.7476, 0.4415, 0.5426], ["O", 0.5171, 0.4877, 0.4852], ["Al", 0.1641, 0.689, 0.7875], ["Al", 0.871, 0.3957, 0.5059], ["O", 0.6221, 0.6739, 0.8816], ["Al", 0.9074, 0.8404, 0.5099], ["Er", 0.8653, 0.6829, 0.7281], ["O", 0.09, 0.1104, 0.6616], ["Er", 0.3858, 0.3835, 0.5281], ["O", 0.1807, 0.7076, 0.6489], ["O", 0.2877, 0.5622, 0.5484], ["N", 0.5091, 0.9844, 0.745], ["Al", 0.3357, 0.4722, 0.7813], ["Er", 0.5069, 0.3216, 0.8523], ["O", 0.1201, 0.1142, 0.547], ["O", 0.6476, 0.628, 0.4446], ["O", 0.7096, 0.2113, 0.5826], ["O", 0.1957, 0.4756, 0.8773], ["O", 0.6973, 0.8687, 0.7098], ["Al", 0.6738, 0.2877, 0.7791], ["O", 0.1206, 0.6295, 0.9925], ["Er", 0.0907, 0.5595, 0.5274], ["Al", 0.1213, 0.0874, 0.9175], ["O", 0.2421, 0.4692, 0.9561], ["N", 0.2785, 0.0159, 0.9283], ["Al", 0.9525, 0.603, 0.838], ["Al", 0.6828, 0.2878, 0.5352], ["Al", 0.1827, 0.9899, 0.6384], ["Al", 0.4282, 0.649, 0.5634], ["Al", 0.3534, 0.3882, 0.9278], ["O", 0.9802, 0.9247, 0.4723], ["O", 0.514, 0.7912, 0.8043], ["O", 0.1522, 0.8453, 0.8079], ["Al", 0.5188, 0.6687, 0.6579], ["O", 0.3309, 0.2587, 0.8914], ["O", 0.4869, 0.0316, 0.6596], ["N", 0.1004, 0.1383, 0.4552], ["N", 0.6157, 0.0998, 0.4589], ["O", 0.2125, 0.4315, 0.7485], ["O", 0.8043, 0.7661, 0.9152], ["O", 0.8823, 0.7766, 0.6617], ["Al", 0.7404, 0.8417, 0.6568], ["O", 0.0696, 0.5558, 0.5923], ["O", 0.1832, 0.7123, 0.7351], ["N", 0.0973, 0.1496, 0.9709], ["O", 0.0224, 0.9571, 0.9037], ["O", 0.6619, 0.3827, 0.7331], ["N", 0.6756, 0.6709, 0.7636], ["O", 0.5476, 0.1568, 0.8922], ["N", 0.6201, 0.9801, 0.5486], ["Al", 0.7562, 0.0486, 0.582], ["Al", 0.5658, 0.5695, 0.9215], ["O", 0.7124, 0.9851, 0.6324], ["Al", 0.6904, 0.1445, 0.9195], ["O", 0.8898, 0.5414, 0.689], ["O", 0.7783, 0.2654, 0.4866], ["O", 0.0863, 0.9164, 0.6022], ["Al", 0.9766, 0.416, 0.6804], ["O", 0.2655, 0.0697, 0.7697], ["O", 0.6221, 0.7658, 0.6305], ["O", 0.7616, 0.8035, 0.4824], ["Al", 0.6642, 0.8487, 0.905], ["Al", 0.563, 0.8074, 0.7461], ["Er", 0.114, 0.6134, 0.9211], ["N", 0.8, 0.2415, 0.8899], ["O", 0.937, 0.5062, 0.4731], ["O", 0.131, 0.4204, 0.6658], ["Al", 0.9392, 0.1642, 0.6509], ["O", 0.988, 0.7921, 0.9637], ["O", 0.8479, 0.1317, 0.6962], ["O", 0.5018, 0.8984, 0.4756], ["O", 0.3753, 0.4098, 0.6709], ["O", 0.6431, 0.4177, 0.8123], ["O", 0.0232, 0.7231, 0.8664], ["O", 0.8941, 0.3207, 0.6459], ["O", 0.0671, 0.3313, 0.8159], ["N", 0.6293, 0.156, 0.9754], ["Al", 0.3211, 0.5865, 0.8686], ["Al", 0.1294, 0.9993, 0.7884], ["O", 0.8022, 0.6504, 0.8378], ["O", 0.9891, 0.336, 0.731], ["O", 0.2605, 0.8052, 0.4778], ["Al", 0.102, 0.2289, 0.5059], ["Al", 0.6235, 0.8425, 0.5133], ["Er", 0.5047, 0.9082, 0.6038], ["Al", 0.1987, 0.3242, 0.8543], ["Al", 0.3612, 0.8873, 0.5072], ["Al", 0.3461, 0.8483, 0.9249], ["O", 0.5977, 0.5284, 0.6649], ["O", 0.3282, 0.2656, 0.5806], ["O", 0.0104, 0.3462, 0.5256], ["O", 0.3796, 0.8368, 0.9792], ["Al", 0.2435, 0.3667, 0.6995], ["N", 0.4467, 0.488, 0.8926], ["Er", 0.6531, 0.0663, 0.6974], ["Al", 0.2597, 0.7685, 0.6935], ["Al", 0.3948, 0.1034, 0.8945], ["O", 0.3332, 0.3529, 0.8182]]}, "definitions": "The barrier for holes is the channel's valence edge less the insulator's, and that for electrons is the insulator's conduction edge less the channel's. By our own rule, the glass's valence edge passes over one filled level for every 20 anions, which in oxides usually puts it 0.2 to 0.7 eV under the highest, and with nitrogen can put it further. Its conduction edge passes over up to as many empty levels that are spread over fewer than ten atoms.", "notes_on_the_results": {"why_null": "On silicon, melts by this potential put the conduction edges of Al₂O₃, AlN and ZrO₂ 0.9 to 1.7 eV below those from internal photoemission. Si₃Ge wasn't compared, but its faces are mostly silicon, so its barriers are left null too where the cations are mostly Al or mostly Zr."}, "run_times": ["r²SCAN and HSE06 on the channel's crystal in our DFT code (8 atoms): 120 s on 16 vCPUs (Intel Xeon).", "melt, quench and vibrations of the glass with PET-MAD, 6 runs (118 atoms): 1,490 to 2,742 s each on 4 vCPUs (AMD EPYC, Intel Xeon).", "r²SCAN relaxation of the glass in our DFT code, 6 runs (118 atoms): 100 to 1,030 s each on 16 vCPUs (AMD EPYC, Intel Xeon).", "levels of the glass in our DFT code, once with HSE06 and twice with dielectric-dependent PBE0, 6 runs (118 atoms): 161 to 964 s each on 16 vCPUs (AMD EPYC, Intel Xeon).", "melt and quench of the insulator on the channel with PET-MAD, 10 runs (242 atoms): 845 to 1,918 s each on 16 vCPUs (AMD EPYC, Intel Xeon).", "r²SCAN relaxation of the stack in our DFT code, 10 runs (242 atoms): 141 to 527 s each on 16 vCPUs (AMD EPYC, Intel Xeon)."]}